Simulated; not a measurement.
{"material": "amorphous SiO₂/largely crystalline HfO₂ with an oxide layer of 75% V and 25% Lu", "family": "dipole layers between amorphous silica and largely crystalline hafnia", "design": {"dopant": "Lu", "codopant": "V", "share": 75}, "added_cations_1e14_per_cm2": {"Lu": 1.81, "V": 5.44}, "method": "Learned potentials made this structure. NEP89 quenched the two films, and PET-MAD relaxed them, and then, with every mass set to 25 u, melted the middle of the stack at 5000 K, held it at 3200 K for 4.5 ps, cooled it to 1400 K in 9 ps and then to 100 K, and relaxed it. r²SCAN at 500 eV (PAW, Γ point, dipole correction) then relaxed it for up to 12 steps, towards 0.12 eV/Å. Atoms tagged 0 stayed where the potentials put them, and those tagged 2 moved as one body. The undoped stacks' and crystalline oxides' values were calculated beforehand in the DFT code, with the same PAW files. A threshold shift is the vacuum step of a blank, which is the same stack with a layer of HfO₂, less this stack's.", "check_against_measurements": "This method missed its check: for six elements, differences between mean shifts were 0.32 V off, where 0.25 was allowed and predicting no change gives 0.44. That supports a large change's direction, and not its size. The other quantities are unchecked. No measured shift was compared for Lu. No measured shift was compared for V.", "limits": "There is no silicon channel, gate metal or fixed charge, and the layer was put at the interface by hand. The potentials have no explicit long-range electrostatics. PET-MAD's energies favour large dipoles more than r²SCAN's do, so it probably exaggerates differences between layers. The slab's free faces can set its gap. The melt's height is fixed by an assumed volume for each oxide, which the added thickness mostly repeats.", "note": "This is one small glass. Its step scatters from glass to glass by 0.6 to 1.2 V, depending on the layer, so only the mean of many is a prediction. A state's shares are as the DFT code divides it among the atoms, and another division would give other shares.", "zero_of_the_shifts": "The blank only adds HfO₂ to HfO₂, which should shift nothing, yet its vacuum step lies 0.26 ± 0.05 V from that of the stack with no layer, for an unknown cause. So the zero of these shifts is unsure by about that much, and those from the blank were mostly more negative than the measured ones. This layer's mean shift is negative from the blank and positive from the stack with no layer, so the calculation doesn't show which way it moves a threshold.", "threshold_shift_of_all_cells_V": {"mean": -0.112, "standard_error": 0.066, "cells": 127, "mean_from_the_stack_with_no_layer": 0.15}, "r2SCAN": {"vacuum_step_hafnia_less_silica_eV": -0.833, "slab_gap_eV": 1.218, "highest_filled_state_shares": {"O": 0.93, "Si": 0.07, "Hf": 0.0, "V": 0.0, "Lu": 0.0}, "lowest_empty_state_shares": {"O": 0.21, "Si": 0.0, "Hf": 0.03, "V": 0.76, "Lu": 0.0}, "threshold_shift_V": -0.174, "largest_force_left_eV_per_angstrom": 0.109, "dopants": {"Lu": {"effective_coordination_number": 4.93, "oxygen_bond_angstrom": 2.145, "share_of_its_oxygens_on_Si": 0.11, "share_of_its_oxygens_on_Hf": 0.33}, "V": {"effective_coordination_number": 3.85, "oxygen_bond_angstrom": 1.712, "share_of_its_oxygens_on_Si": 0.09, "share_of_its_oxygens_on_Hf": 0.45}}, "Si_O_Si_bridges": 45, "oxygens_on_one_Si": 5, "O_O_bonds": 0}, "structure_from_the_learned_potentials": {"cell_angstrom": [10.5, 10.5, 30.0], "elements": "O Si O Si O O O O O O Si O Si O O O O Si O Si O O O Si O O Si O O O O Si Si Si O O Si O Si O O O O O O O Si Si Si O Si O Si Si O Si O O O O Si O Si Si O O O O O O Si O O Hf O O Hf Hf Hf Hf O Hf O O Hf O Hf Hf Hf Hf O Hf O O O Hf O O Hf Hf O O O O O O O O O O O Hf Hf O O O O O Hf O Hf Hf O Hf Hf O O O Hf O O O O O O O Hf O O O O O O O O V O O V O O O O O O V O O O V O O Lu V O O V O O Lu", "tags": "01110011101001001010010001100110000011100011000111010000011110111111101121121222211212222111122112211222212212121121222121121112222112111112121111111111111111111111111111", "positions_angstrom": [[3.092, 1.121, 7.673], [0.106, 8.494, 11.768], [5.36, 5.948, 9.812], [5.835, 9.017, 10.964], [2.183, 6.984, 5.882], [3.866, 6.94, 7.923], [1.805, 2.208, 9.664], [10.161, 8.087, 10.234], [2.722, 0.716, 11.677], [9.058, 6.115, 8.591], [2.709, 9.765, 10.858], [5.565, 9.463, 7.515], [1.804, 0.98, 8.639], [0.115, 5.56, 10.54], [3.583, 2.873, 5.859], [0.832, 9.074, 6.521], [4.503, 1.299, 13.426], [8.568, 6.41, 7.081], [2.02, 10.081, 9.446], [7.041, 9.083, 8.076], [3.903, 4.361, 8.156], [10.375, 7.129, 12.647], [1.005, 6.893, 8.194], [4.42, 4.039, 6.642], [9.868, 6.897, 6.192], [6.103, 7.608, 11.743], [9.842, 2.928, 12.435], [9.535, 0.22, 5.512], [8.294, 2.97, 8.142], [0.823, 2.551, 11.988], [4.21, 9.169, 10.724], [8.001, 0.454, 6.045], [0.483, 0.132, 6.247], [3.167, 1.306, 6.068], [6.786, 10.088, 5.307], [8.024, 4.979, 6.458], [3.068, 4.98, 11.645], [6.886, 5.016, 11.705], [7.13, 3.444, 11.509], [7.524, 7.674, 7.323], [7.779, 2.079, 5.867], [0.487, 0.898, 7.694], [6.795, 8.96, 9.665], [8.768, 3.203, 11.165], [7.997, 10.326, 7.574], [5.934, 3.531, 6.849], [3.774, 6.914, 6.278], [8.17, 2.183, 9.564], [2.179, 2.209, 11.225], [1.735, 8.801, 11.722], [7.532, 3.424, 6.79], [4.399, 5.65, 12.252], [3.947, 5.738, 9.029], [5.308, 9.598, 5.918], [4.627, 8.132, 5.567], [0.841, 7.464, 6.67], [4.285, 0.281, 5.5], [9.103, 10.218, 15.095], [6.253, 10.294, 11.871], [9.858, 9.699, 12.533], [9.94, 0.251, 13.822], [4.343, 5.45, 5.814], [10.364, 6.686, 9.384], [5.709, 6.083, 11.395], [8.853, 0.87, 9.926], [1.791, 5.322, 12.531], [3.264, 3.363, 11.54], [2.821, 5.638, 10.172], [8.512, 3.036, 15.996], [1.712, 0.873, 5.436], [0.246, 5.632, 12.164], [4.107, 3.797, 16.655], [3.791, 3.049, 22.686], [4.184, 10.037, 20.633], [1.316, 4.864, 17.263], [8.992, 8.296, 24.64], [7.57, 10.113, 16.341], [10.289, 3.045, 24.269], [2.377, 8.297, 23.168], [5.041, 3.045, 24.27], [6.512, 10.045, 22.878], [4.616, 0.386, 17.558], [9.309, 1.71, 13.334], [9.041, 6.544, 22.683], [6.3, 8.205, 18.687], [8.991, 1.298, 24.64], [10.288, 6.544, 24.268], [10.29, 10.044, 24.269], [7.626, 1.295, 23.165], [1.407, 5.073, 19.351], [3.359, 9.809, 18.8], [3.7, 2.994, 20.495], [6.574, 0.193, 14.563], [9.041, 10.044, 22.683], [3.743, 8.298, 24.644], [6.719, 5.133, 19.404], [2.756, 6.578, 19.125], [3.742, 4.802, 24.645], [2.376, 4.798, 23.169], [4.098, 6.491, 20.588], [7.681, 1.558, 21.01], [0.933, 4.795, 24.691], [3.742, 1.298, 24.643], [8.992, 4.797, 24.641], [1.264, 6.547, 22.88], [5.575, 9.222, 16.981], [9.042, 3.045, 22.682], [6.185, 8.294, 24.689], [2.274, 8.261, 16.91], [6.514, 3.045, 22.88], [10.492, 1.49, 20.205], [5.04, 10.044, 24.27], [9.127, 6.794, 17.749], [0.584, 1.464, 17.511], [6.184, 1.295, 24.691], [9.727, 5.962, 15.926], [1.263, 3.045, 22.881], [1.263, 10.047, 22.88], [7.627, 4.795, 23.165], [4.787, 1.591, 19.384], [2.376, 1.296, 23.169], [1.828, 8.412, 18.971], [2.637, 8.467, 20.909], [7.626, 8.296, 23.166], [7.011, 1.363, 19.177], [6.559, 3.292, 18.6], [8.46, 0.095, 18.194], [3.791, 10.046, 22.685], [5.04, 6.544, 24.269], [6.512, 6.545, 22.878], [3.792, 6.548, 22.685], [7.775, 4.559, 20.984], [6.414, 1.169, 17.094], [0.934, 8.296, 24.693], [0.969, 3.654, 15.11], [2.42, 3.304, 18.974], [9.226, 3.112, 20.663], [4.397, 6.571, 16.042], [2.926, 1.224, 21.098], [0.934, 1.294, 24.693], [2.63, 4.844, 21.039], [6.184, 4.794, 24.691], [5.288, 6.509, 18.798], [5.082, 4.653, 20.52], [8.908, 4.859, 18.27], [3.015, 7.483, 15.614], [7.881, 8.234, 17.091], [6.8, 5.071, 16.998], [6.091, 0.968, 13.177], [5.592, 4.536, 14.602], [0.324, 9.692, 18.928], [3.303, 0.986, 16.219], [6.762, 2.574, 12.806], [1.851, 6.348, 14.957], [6.68, 2.729, 10.125], [10.158, 0.77, 18.704], [0.968, 0.471, 14.212], [8.796, 2.441, 18.676], [9.884, 4.489, 12.95], [0.741, 5.195, 15.696], [5.232, 8.182, 20.681], [6.032, 10.071, 19.469], [2.93, 0.16, 14.292], [5.218, 4.935, 16.083], [7.789, 6.981, 19.321], [3.395, 8.614, 14.437], [8.008, 3.615, 17.382], [0.305, 6.967, 18.74], [0.017, 4.53, 20.538], [2.171, 2.784, 16.84]]}, "structure_after_r2SCAN": {"cell_angstrom": [10.5, 10.5, 30.0], "elements": "O Si O Si O O O O O O Si O Si O O O O Si O Si O O O Si O O Si O O O O Si Si Si O O Si O Si O O O O O O O Si Si Si O Si O Si Si O Si O O O O Si O Si Si O O O O O O Si O O Hf O O Hf Hf Hf Hf O Hf O O Hf O Hf Hf Hf Hf O Hf O O O Hf O O Hf Hf O O O O O O O O O O O Hf Hf O O O O O Hf O Hf Hf O Hf Hf O O O Hf O O O O O O O Hf O O O O O O O O V O O V O O O O O O V O O O V O O Lu V O O V O O Lu", "tags": "01110011101001001010010001100110000011100011000111010000011110111111101121121222211212222111122112211222212212121121222121121112222112111112121111111111111111111111111111", "positions_angstrom": [[3.092, 1.121, 7.673], [0.182, 8.494, 11.751], [5.36, 5.951, 9.809], [5.885, 9.034, 10.987], [2.183, 6.984, 5.882], [3.866, 6.94, 7.923], [1.831, 2.225, 9.644], [10.19, 8.083, 10.234], [2.775, 0.749, 11.656], [9.058, 6.115, 8.591], [2.762, 9.792, 10.864], [5.565, 9.463, 7.515], [1.804, 0.98, 8.639], [0.133, 5.559, 10.544], [3.583, 2.873, 5.859], [0.832, 9.074, 6.521], [4.62, 1.34, 13.424], [8.568, 6.41, 7.081], [2.05, 10.092, 9.453], [7.041, 9.083, 8.076], [3.903, 4.361, 8.156], [10.427, 7.144, 12.648], [1.005, 6.893, 8.194], [4.42, 4.039, 6.642], [9.868, 6.897, 6.192], [6.134, 7.608, 11.738], [9.888, 2.946, 12.402], [9.535, 0.22, 5.512], [8.294, 2.97, 8.142], [0.871, 2.6, 11.95], [4.274, 9.22, 10.732], [8.001, 0.454, 6.045], [0.483, 0.132, 6.247], [3.167, 1.306, 6.068], [6.786, 10.088, 5.307], [8.024, 4.979, 6.458], [3.09, 5.002, 11.657], [6.917, 5.02, 11.659], [7.179, 3.451, 11.495], [7.524, 7.674, 7.323], [7.779, 2.079, 5.867], [0.487, 0.898, 7.694], [6.817, 8.984, 9.668], [8.814, 3.22, 11.129], [7.997, 10.326, 7.574], [5.934, 3.531, 6.849], [3.774, 6.914, 6.278], [8.215, 2.18, 9.565], [2.225, 2.228, 11.202], [1.811, 8.774, 11.691], [7.532, 3.424, 6.79], [4.432, 5.656, 12.259], [3.947, 5.738, 9.029], [5.308, 9.598, 5.918], [4.627, 8.132, 5.567], [0.841, 7.464, 6.67], [4.285, 0.281, 5.5], [9.29, 10.232, 15.056], [6.349, 10.272, 11.936], [9.973, 9.73, 12.497], [10.092, 0.28, 13.771], [4.343, 5.45, 5.814], [10.37, 6.681, 9.386], [5.732, 6.087, 11.386], [8.942, 0.89, 9.916], [1.817, 5.341, 12.558], [3.302, 3.388, 11.53], [2.831, 5.657, 10.183], [8.916, 3.132, 16.052], [1.712, 0.873, 5.436], [0.272, 5.641, 12.17], [4.521, 4.03, 16.614], [4.262, 3.133, 22.781], [4.604, 10.121, 20.734], [1.831, 5.128, 17.333], [9.462, 8.379, 24.735], [7.852, 10.209, 16.391], [10.759, 3.128, 24.364], [2.848, 8.381, 23.263], [5.511, 3.129, 24.365], [6.983, 10.129, 22.973], [4.97, 0.533, 17.644], [9.403, 1.716, 13.306], [9.511, 6.628, 22.778], [6.693, 8.312, 18.766], [9.462, 1.381, 24.735], [10.759, 6.628, 24.363], [10.76, 10.128, 24.364], [8.096, 1.379, 23.26], [1.831, 5.21, 19.447], [3.762, 9.944, 18.908], [4.123, 3.107, 20.57], [6.736, 0.3, 14.618], [9.511, 10.128, 22.778], [4.213, 8.382, 24.739], [7.169, 5.23, 19.515], [3.194, 6.711, 19.233], [4.213, 4.885, 24.739], [2.847, 4.882, 23.264], [4.54, 6.58, 20.68], [8.107, 1.644, 21.067], [1.403, 4.879, 24.786], [4.213, 1.382, 24.738], [9.463, 4.88, 24.736], [1.734, 6.631, 22.974], [5.912, 9.344, 17.077], [9.513, 3.129, 22.777], [6.656, 8.378, 24.783], [2.786, 8.322, 17.014], [6.984, 3.128, 22.975], [10.902, 1.508, 20.184], [5.51, 10.128, 24.364], [9.58, 6.989, 17.858], [0.955, 1.699, 17.484], [6.655, 1.378, 24.786], [10.274, 6.286, 16.003], [1.734, 3.129, 22.976], [1.734, 10.131, 22.975], [8.097, 4.879, 23.26], [5.211, 1.773, 19.408], [2.846, 1.38, 23.264], [2.259, 8.533, 19.063], [3.07, 8.592, 21.006], [8.096, 8.379, 23.26], [7.418, 1.493, 19.226], [7.007, 3.438, 18.647], [8.859, 0.257, 18.178], [4.262, 10.13, 22.78], [5.51, 6.628, 24.364], [6.983, 6.628, 22.973], [4.262, 6.632, 22.779], [8.247, 4.617, 21.049], [6.761, 1.286, 17.156], [1.405, 8.379, 24.787], [1.372, 3.908, 15.188], [2.855, 3.45, 19.028], [9.684, 3.132, 20.763], [4.982, 6.793, 16.025], [3.388, 1.325, 21.182], [1.405, 1.378, 24.788], [3.062, 4.948, 21.121], [6.655, 4.878, 24.786], [5.719, 6.598, 18.893], [5.528, 4.742, 20.616], [9.405, 5.033, 18.241], [3.549, 7.658, 15.667], [8.246, 8.369, 17.199], [7.246, 5.172, 17.021], [6.214, 0.986, 13.207], [6.076, 4.718, 14.578], [0.76, 9.798, 18.702], [3.626, 1.175, 16.333], [6.868, 2.592, 12.812], [2.421, 6.526, 14.961], [6.718, 2.689, 10.141], [10.569, 0.888, 18.637], [1.12, 0.514, 14.155], [9.216, 2.598, 18.73], [9.906, 4.493, 12.943], [1.251, 5.464, 15.765], [5.666, 8.281, 20.757], [6.433, 10.201, 19.536], [3.09, 0.321, 14.457], [5.705, 5.111, 16.063], [8.211, 7.088, 19.392], [3.814, 8.862, 14.527], [8.475, 3.765, 17.436], [0.725, 7.102, 18.926], [0.453, 4.56, 20.583], [2.592, 3.03, 16.91]]}, "run_times": ["melt and quench of 2 cells with the learned potential PET-MAD, 64 runs (170 atoms): 2,165 to 5,495 s each on 4 vCPUs (AMD EPYC, Intel Xeon).", "r²SCAN relaxation, 128 runs (170 atoms): 115 to 897 s each on 16 vCPUs (AMD EPYC, Intel Xeon).", "HSE06 single point, 4 runs (170 atoms): 672 to 1,406 s each on 16 vCPUs (AMD EPYC, Intel Xeon)."]}